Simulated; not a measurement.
{"step": "SiHCl3* → SiHCl2* + Cl*", "covered_by": "O*, 12 in the cell, or 12.3 a nm²", "face": "CsCl-type RuSi(110)", "about": "Part of a network of reactions for the thermal atomic layer deposition of RuSi on itself. The slab was cut from the crystal at rev-vdW-DF2's lattice (a = 2.931 Å), and is 6.3 Å thick, with its lowest 50% of atoms held and Ru and Si outermost. In rev-vdW-DF2 it had the lowest surface energy of 8 endings of 5 low-index faces that aren't polar, each in its smallest cell, at chemical potentials midway between those of the film's equilibria with its two neighbouring solids. In rev-vdW-DF2's tests of this slab with Cl, CO and an adatom, a finer k-mesh than the energies' moved an energy of adsorption by up to 0.03 eV (1.5%), a wider cell (where the site was the same) by 0.02 eV (1.1%), and more held layers by 0.04 eV (2.2%), where the percentages are of those energies' mean size. The film is taken to be this form of the crystal, though it may grow in another, or be amorphous.", "method": "Plane-wave PAW DFT in our DFT code. rev-vdW-DF2 made the structures and vibrations, from starts that learned potentials proposed, and r²SCAN+rVV10, optB88-vdW and RPBE are single points on those structures. optB88-vdW is close kin to rev-vdW-DF2, so their agreement shows little. RPBE has no dispersion, so it binds large fragments too weakly, to the slab and to each other. A star marks what is adsorbed. Energies are electronic, with no zero-point energy unless they say so. PET-MAD ran with D3 dispersion. The slab is Ru32Si32, with its lowest 32 atoms held, in a cell of 0.97 nm² by 25 Å, with a dipole correction. Its k-mesh is 2×2 shifted for structures and 3×3 for energies, which are extrapolated from a Gaussian smearing of 0.2 eV. Each energy had a search for lower electronic states. rev-vdW-DF2's also tested for a magnet, and the other methods have spin only where it found one. In a bond or a structure the slab's atoms are marked (s) and the layer's (l), and z is from the slab's highest atom under the layer alone. Atoms count as bonded within 1.22 times the sum of their covalent radii plus 0.1 Å, and hollows of different stacking aren't told apart. Wavenumbers are with the slab held still, so by the reduced mass the stretch of a bond to one of its atoms is too low, by up to about half where that atom is much the lighter. The layer is held still too, so the stretch of a heavy atom's bond to one of its light atoms can be several times too low. The layer's copies are spectators, and whatever the equation names is added to them. Every structure has that same count, which stay whole on the slab but are arranged anew, and its energy is taken against the layer alone, as its own search arranged it, which needn't be the lowest way. What is added can squeeze the spectators into the rest of a small cell, which can cost more than on a wide face at this coverage. Only a metal atom that is added, bare or in a complex, may bond to spectators, and not if one of its ligands is their like. Any other bond to one counts as another species, and so as another step. Whether such a layer would form, or last at a process's temperature, isn't tested here. Each reactant and product is at its lowest found, in a cell of its own with the whole layer. But SiHCl3* was sought by landing the free molecule, so a lower form may lie behind a barrier. A path may pass through such a form, and the values still count from the given one.", "the_layer_alone_in_rev-vdW-DF2": {"copies_by_their_bonds": {"O to 2 Si": 6, "O to 2 Ru and 1 Si": 4, "O to 1 Ru and 2 Si": 2}, "it_rebuilds_the_face": "It moves atoms of the slab by up to about 1.5 Å."}, "search": "The learned potential PET-MAD began 18 scans and 40 guesses with the bonds half made, tried tops in 128 further arrangements of the spectators, and refined the lowest. DFT tried 2 of its lowest paths, and a lower one may exist. Moves between sites, of the spectators too, are taken to be faster than the step.", "known_errors": ["Against 15 barriers of small molecules on Ru, Rh, Ir and NiAl, derived from measurements (three are those of functionals that match molecular beams, one of them RPBE), the mean absolute error was 0.41 eV (46% of the mean size) in rev-vdW-DF2, 0.50 (55%) in r²SCAN+rVV10, 0.35 (39%) in optB88-vdW and 0.16 (18%) in RPBE. On average rev-vdW-DF2 put the 7 from the gas 0.56 eV (77%) too low, the 5 splittings on the surface 0.29 eV (31%) too low and the 3 recombinations 0.28 eV (22%) too high. In rev-vdW-DF2, 29 differences between them of over 0.2 eV (0.87 on average) were 58% off, and 86% had the right sign. So rev-vdW-DF2 missed our pass mark (0.2 eV and 25%, with differences under 50% off and 85% right in sign). RPBE met it. Trends between faces are barely tested. No measured case had a halogen, a precursor or a large ligand, or was on Mo or a silicide.", "That check is of clean faces. Among spectators only two values were checked, water's binding among O on Ru and CO's barrier to burning among O on Rh (with 0.44 of a layer, against the measured 0.5), and the mean absolute error was 0.18 eV (20% of the mean size) in rev-vdW-DF2, 0.33 (37%) in r²SCAN+rVV10, 0.18 (21%) in optB88-vdW and 0.27 (30%) in RPBE. These are too few for a pass.", "A lower arrangement may exist. A fragment that is no step's reactant has seldom had such a start.", "Of 161 random states and tops on covered faces, a search twice as long from another seed found one lower by over 0.1 eV for 29 (18%), by 1.12 eV at most, and only a higher one for 25. It found one for 1 of the 2 that had none.", "In 14 random cases with no spin in the narrower cells, VASP's r²SCAN+rVV10 gave the saddles' heights over their two ends within 0.008 eV of this program's on average (1.0% of their mean size), and 0.04 eV at worst."], "outcome": "The top is a saddle that was converged on DFT's forces, with a negative curvature along its mode. DFT relaxations from its two sides gave the structures before and after it. Those could stop at 0.05 eV/Å, so either may be a shelf and no true minimum.", "top_above_the_reactants_eV": {"covered": {"r²SCAN+rVV10": 3.15, "optB88-vdW": 3.01, "RPBE": 3.71}}, "top_above_the_free_molecule_eV": {"covered": {"r²SCAN+rVV10": 2.65, "optB88-vdW": 2.44, "RPBE": 3.96, "signs": "agree"}, "clean": {"rev-vdW-DF2": 0.23, "r²SCAN+rVV10": 0.17, "optB88-vdW": 0.23, "RPBE": 1.49}}, "top_above_the_products_eV": {"covered": {"r²SCAN+rVV10": 3.11, "optB88-vdW": 2.78, "RPBE": 2.99}, "clean": {"rev-vdW-DF2": 1.68, "r²SCAN+rVV10": 1.71, "optB88-vdW": 1.58, "RPBE": 1.83}}, "reaction_energy_eV": {"covered": {"rev-vdW-DF2": 0.19, "r²SCAN+rVV10": 0.04, "optB88-vdW": 0.22, "RPBE": 0.71, "range": "0.67 eV, 231% of their mean size (0.18 eV without RPBE)", "signs": "agree"}}, "rise_of_the_top_from_the_clean_face_eV": {"r²SCAN+rVV10": 2.49, "optB88-vdW": 2.21, "RPBE": 2.47, "signs": "agree"}, "rates": {"about": "By transition-state theory, at kT/h over the highest in free energy of the top and the two sides, with no tunnelling, diffusion or count of equivalent paths. Where two fragments meet, a constant is per site, and is to be multiplied by both coverages. The adsorbate's atoms vibrate harmonically on a rigid slab, with imaginary modes and those under 50 cm⁻¹ raised to that, which understates the entropy of what is loosely bound. They leave out the layer's own vibrations and the entropy of its arrangements.", "°C": [200, 300, 400], "forward": {"rev-vdW-DF2_zero_point_change_to_the_top_eV": -0.03, "rev-vdW-DF2_prefactor_over_the_top_at_300_°C_per_s": "5.7e+11", "log10_rate_constant_per_s": {"rev-vdW-DF2": [-20.2, -14.6, -10.7], "r²SCAN+rVV10": [-21.5, -15.7, -11.6], "optB88-vdW": [-20.0, -14.4, -10.5], "RPBE": [-27.5, -20.6, -15.8], "range": [7.5, 6.2, 5.3], "range_without_RPBE": [1.5, 1.3, 1.1]}}, "backward": {"rev-vdW-DF2_zero_point_change_to_the_top_eV": -0.03, "rev-vdW-DF2_prefactor_over_the_top_at_300_°C_per_s": "8.2e+12", "log10_rate_constant_per_s": {"rev-vdW-DF2": [-17.1, -11.8, -8.1], "r²SCAN+rVV10": [-20.0, -14.2, -10.2], "optB88-vdW": [-16.5, -11.3, -7.7], "RPBE": [-18.7, -13.2, -9.3], "range": [3.5, 2.9, 2.5], "range_without_RPBE": [3.5, 2.9, 2.5]}}, "from_the_gas": {"about": "Of an ideal gas that is trapped at every collision, and then either leaves or takes this step, on 15 sites a nm². It assumes a free way to where the path begins, which may be a ready hole in the layer, so the real chance may be orders of magnitude lower.", "collisions_per_site_and_s_at_10_Pa": [6900.0, 6300.0, 5800.0], "log10_chance_per_collision_if_the_way_in_is_free": {"rev-vdW-DF2": [-32.3, -27.3, -23.7], "r²SCAN+rVV10": [-32.9, -27.8, -24.1], "optB88-vdW": [-30.6, -25.9, -22.6], "RPBE": [-46.8, -39.3, -33.9], "range": [16.2, 13.4, 11.3], "range_without_RPBE": [2.3, 1.9, 1.5]}}}, "in_rev-vdW-DF2": {"apart": {"SiHCl3*": "it lies clear of the slab", "Cl*": "Cl to 1 Si", "SiHCl2*": "Si to 1 Ru"}, "along_the_path": {"before": {"eV_against_the_top_on_the_structures_mesh": -1.32, "parting_Si2–Cl5_Å": 2.06, "bonded": "it lies clear of the slab"}, "top": {"eV_against_the_top_on_the_structures_mesh": 0.0, "bonded": "Si to 1 Si; Cl to 1 Si"}, "after": {"eV_against_the_top_on_the_structures_mesh": -0.49, "parting_Si2–Cl5_Å": 3.33, "bonded": "Si to 1 Si; Cl to 1 Si"}}, "at_the_top": {"bonds_to_the_slab_Å": {"Si2–Si(s)": [2.56], "Cl5–Si(s)": [2.62]}, "own_bonds_Å": {"Cl1–Si2": 2.07, "Si2–H3": 1.51, "Si2–Cl4": 2.06}, "bader_charge_e": -0.28, "bader_charges_e": {"Cl1": -0.71, "Si2": 2.32, "H3": -0.58, "Cl4": -0.71, "Cl5": -0.6}, "work_function_eV": {"the_layer_alone": 5.86, "with_it": 6.04}, "wavenumbers_cm-1": "98i 42 50 70 96 109 159 190 221 236 453 552 783 802 2004", "to_the_nearest_spectators_Å": ["Cl5–O(l) 2.81", "Cl5–O(l) 3.15", "Cl5–O(l) 3.16"], "structure_Å": "Cl1 0.00 0.00 2.52; Si2 0.08 2.03 2.10; H3 1.58 2.14 1.99; Cl4 -0.23 3.28 3.70; Cl5 -2.23 2.04 1.59; Si(s) 0.21 3.35 -0.09; Si(s) -2.19 1.06 -0.84; O(l) -2.43 -0.42 0.24; O(l) -3.88 4.54 0.60; O(l) -1.15 4.25 -0.40"}}, "notes": ["On the clean face, the reactants are still whole on both sides of the saddle, so it only changes how they're bound.", "The two faces' tops are bound in unlike ways, so their difference includes a change of path.", "In RPBE the reactant lies above the free molecule at this structure, so barriers and rates from that state mean little there."], "notes_on_the_results": {"doubts": ["SiHCl3*, with the layer, moves an atom of the slab by about 1.9 Å, so it doesn't simply lie on the face as that was cut.", "Cl*, with the layer, moves an atom of the slab by about 1.94 Å, so it doesn't simply lie on the face as that was cut.", "In rev-vdW-DF2 2 of 3 starts of Cl* didn't stay as they were. The lowest of those moved an atom of the surface by 2.2 Å, 0.08 eV above the given state.", "SiHCl2*, with the layer, moves an atom of the slab by about 2.07 Å, so it doesn't simply lie on the face as that was cut.", "The top, with the layer, moves an atom of the slab by about 1.5 Å, so it doesn't simply lie on the face as that was cut."]}, "run_times": ["a search for a fragment's layers with the learned potential PET-MAD (84 atoms): 2,364 s on 16 vCPUs (AMD EPYC).", "anneals by molecular dynamics, and relaxations with a learned potential, and not DFT (76 atoms): 105 s on one shared H100.", "relaxations with a learned potential, and not DFT (76 atoms): 3 s on one shared H100.", "rev-vdW-DF2 relaxation of a slab in our DFT code, 4 runs (76 atoms): 86 to 119 s each on 16 vCPUs (AMD EPYC, Intel Xeon).", "rev-vdW-DF2 single point on a slab in our DFT code, with a search for lower electronic states, 4 runs (76 to 81 atoms): 23 to 358 s each on 16 vCPUs (AMD EPYC, Intel Xeon).", "a search for a fragment's poses with the learned potential PET-MAD (69 atoms): 406 s on 16 vCPUs (AMD EPYC).", "a search for a step's saddles with the learned potential PET-MAD, 2 runs (69 to 81 atoms): 1,484 to 1,872 s each on 16 vCPUs (AMD EPYC, Intel Xeon).", "a search for a fragment's poses among spectators with the learned potential PET-MAD (81 atoms): 651 s on 16 vCPUs (AMD EPYC).", "rev-vdW-DF2 search for a saddle and its ends in our DFT code, with the learned potential PET-MAD choosing the steps (81 atoms): 623 s on 16 vCPUs (AMD EPYC).", "r²SCAN+rVV10 single point on a slab in our DFT code, with a search for lower electronic states, 2 runs (76 to 81 atoms): 94 to 190 s each on 16 vCPUs (AMD EPYC, Intel Xeon).", "optB88-vdW single point on a slab in our DFT code, with a search for lower electronic states, 2 runs (76 to 81 atoms): 49 to 80 s each on 16 vCPUs (Intel Xeon).", "RPBE single point on a slab in our DFT code, with a search for lower electronic states, 2 runs (76 to 81 atoms): 26 to 27 s each on 16 vCPUs (AMD EPYC).", "rev-vdW-DF2 force constants of an adsorbate by finite differences in our DFT code (81 atoms): 743 s on 16 vCPUs (Intel Xeon)."]}